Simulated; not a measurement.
{"formula": "Y6PdTe2", "space_group": "P-62m", "property": "relaxed structure and formation energy", "method": {"name": "r²SCAN+rVV10", "program": "dft", "known_error": "On compounds with a large volume per atom in our tests, it missed measured formation enthalpies by 0.06 eV per atom and volumes by 1.7% on average. Its competing phases and elements may have used any of our builds. Put on one zero, their energies agreed within 0.13 meV per atom in nine of ten, but about one magnetic run in fifty ended in another state."}, "notes": ["A learned potential took the relaxation's first steps, and DFT finished it. No distortion of lower symmetry was looked for, except any that an order of spins or orbitals brings, so the crystal may be unstable against one.", "The values with spin–orbit coupling rest on a further run, with no atom moved and the spins started along c. All the others leave it out.", "The hull is built from a list of measured and predicted phases of these elements, in the same method. Most of those were relaxed by a learned potential and then loosely by DFT, which in a few left the potential's cell as it was.", "In our tests the cohesive energies of 22 transition metals missed by 0.4 eV per atom on average, and a compound carries its elements' errors in proportion.", "The states at the Fermi level are averaged over about 0.1 eV.", "A label such as Y1 counts that element's sites, in the structure's order."], "caution": "Some of these results are doubtful; see the notes after them.", "structure": {"cell": {"a": 8.401, "c": 3.977}, "sites": [["Y", "3f", 0.4023, 0, 0], ["Y", "3g", 0.7544, 0, 0.5], ["Pd", "1a", 0, 0, 0], ["Te", "2d", "1/3", "2/3", 0.5]], "relaxed_in": "r²SCAN+rVV10", "before_relaxation": {"source": "a calculated one from the Alexandria database", "space_group": "P-62m", "cell": {"a": 8.465, "c": 3.972}, "sites": [["Y", "3f", 0.4024, 0, 0], ["Y", "3g", 0.7523, 0, 0.5], ["Pd", "1a", 0, 0, 0], ["Te", "2d", "1/3", "2/3", 0.5]]}}, "values": {"formation_energy_eV_per_atom": -0.912, "energy_above_hull_meV_per_atom": 22, "cohesive_energy_eV_per_atom": 4.86, "band_gap_eV": 0.0, "states_at_fermi_level_per_eV_per_atom": 0.84, "unenhanced_sommerfeld_coefficient_mJ_per_K2_per_mol_of_atoms": 1.98, "density_g_per_cm3": 6.12, "volume_Å3_per_atom": 27.01, "magnetic_order": "ferromagnetic", "kind_of_order_is_decided_in_this_method": false, "net_moment_μB_per_formula_unit": 0.82, "formation_energy_with_spin_orbit_eV_per_atom": -0.907, "band_gap_with_spin_orbit_eV": 0.0, "dimensions_of_bonding": 3, "is_polar": false, "nearest_neighbours_Å": {"Y–Pd": 2.87, "Y–Te": 3.23}, "neighbours": {"Y1": "4 Te at 3.24 Å, 1 Pd at 3.38 Å and 6 Y at 3.56 Å", "Y2": "2 Pd at 2.87 Å (88° apart), 2 Te at 3.23 Å and 8 Y (6 at 3.56 and 2 at 3.57 Å)", "Pd": "9 Y (6 at 2.87 and 3 at 3.38 Å)", "Te": "9 Y (3 at 3.23 and 6 at 3.24 Å)"}, "shortest_distances_of_other_pairs_Å": {"Pd–Pd": 3.98}, "lowest_mixture_of_other_formulas": [{"formula": "Y7Pd2Te2", "space_group": "Imm2", "share_of_atoms": 0.611, "formation_energy_eV_per_atom": -0.941, "structure_is_by_analogy": true}, {"formula": "Y8Te3", "space_group": "C2/m", "share_of_atoms": 0.349, "formation_energy_eV_per_atom": -0.882, "structure_is_from": "the Materials Project"}, {"formula": "Y3Te2", "space_group": "Pnma", "share_of_atoms": 0.04, "formation_energy_eV_per_atom": -1.281, "structure_is_from": "Alexandria"}], "energy_above_that_mixture_meV_per_atom": 22}, "notes_on_the_results": {"notes": ["Through its 4 Te, Y1 shares edges with 8 Y, and corners with 16 Y (Y–Te–Y 67 to 142°). Through its 2 Te, Y2 shares edges with 2 Y, and corners with 12 Y (Y–Te–Y 67 to 142°). That count leaves out Pd.", "The formation energy is relative to hcp Y (ferromagnetic in r²SCAN+rVV10, unlike the real metal; the moments lower that metal by about 40 meV per Y atom), fcc Pd (ferromagnetic in r²SCAN+rVV10, unlike the real metal; the moments lower that metal by about 10 meV per Pd atom) and trigonal Te.", "Another structure of this formula, one from the Materials Project in space group Pnma, lies 20 meV per atom below the crystal. That structure has a formation energy of −0.932 eV per atom and 28.1 Å³ per atom, and is listed with 36 atoms in its primitive cell. On its own mesh of k-points, that structure's gap is zero in r²SCAN+rVV10 (a full calculation may find another magnetic order, and a gap that differs by about 1 eV). The Materials Project or the COD lists a sample in that space group.", "The magnetic order is undecided, since the lowest states are too close to rank with confidence. DFT often gives a metal weak moments that the real one lacks, so this one's may not be real.", "In its magnetic order, a distortion strains the crystal by up to 0.4% and shifts atoms by up to 0.01 Å, which is averaged out in the structure that is given.", "Its states at the Fermi level have no value with spin–orbit coupling, since the ground state and the further runs with it and without it don't all have the same net moment, which may or may not be the coupling's doing."]}, "run_times": {"relaxation_and_ground_state": ["The learned potential PET-MAD, first guess at the structure, which DFT may not use (9 atoms): 12 s on 4 vCPUs (AMD EPYC).", "r²SCAN+rVV10 single point, 7 runs (9 atoms): from 12 s (250 k-points, light settings) to 34 s (250 k-points, spin-polarised, light settings) on 4 vCPUs (AMD EPYC), summing to 3.0 min.", "r²SCAN+rVV10 single point, 5 runs (spin-polarised): from 12 s (18 atoms, 5×5×5 k-mesh, light settings) to 75 s (9 atoms, 468 k-points) on 16 vCPUs (AMD EPYC), summing to 3.1 min.", "r²SCAN+rVV10 relaxation, 3 runs (9 atoms, 5 steps): from 15 s (468 k-points) to 1.9 min (468 k-points, spin-polarised) on 16 vCPUs (AMD EPYC), summing to 2.6 min.", "r²SCAN+rVV10 single point with band energies (9 atoms, 468 k-points, bands at 164 k-points, spin-polarised): 85 s on 16 vCPUs (AMD EPYC).", "r²SCAN+rVV10 single point with density of states (9 atoms, 84 k-points, 672-point k-mesh for the density of states, spin-polarised): 27 s on 16 vCPUs (AMD EPYC).", "r²SCAN+rVV10+SOC single point with density of states (9 atoms, 84 k-points, 672-point k-mesh for the density of states): 65 s on 16 vCPUs (AMD EPYC).", "Together these used 2.5 vCPU-hours."]}}